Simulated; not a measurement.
{"material": "amorphous La₂Si₂O₇ on monolayer WSe₂", "family": "amorphous insulators on monolayer channels", "design": {"channel": "WSe2", "host": "Si", "guest": "La", "share": 0.5, "nitrogen": 0}, "what": "one cell of amorphous La₂Si₂O₇", "formula": "La18O63Si18", "method": "Quenched from the melt with the learned potential PET-MAD, which also gave the vibrations, and relaxed with its cell in r²SCAN (our DFT code). The gap with vibrations is from one snapshot, so its difference from the gap at rest is noisy. A gap is at Γ. It passes over one filled level for every 20 anions, and up to as many empty ones that are spread over fewer than ten atoms. The optical permittivity is from r²SCAN in VASP.", "check_against_measurements": {"summary": "This method failed its check, against 20 barriers for holes by photoemission on MoS₂ and WS₂ of one or more layers. A change of insulator was 1.31 eV off (root mean square), where 0.5 was allowed and predicting no change gives 1.28. The values were 1.0 eV off, and the worst, one each of TiO₂ and ZnO, 2.5 eV. Three changes of channel on silica were 0.95 eV off, against 0.57. Six conduction edges by internal photoemission were from 0.4 eV too low to 1.4 eV too high. These figures are from before hydrogen was tethered to the anions in the melt. The channel's gap, which the barrier for electrons subtracts, is unchecked, as are the density, the permittivity and the bonds.", "properties": {}}, "caveats": ["By our own rule, a cell is partly crystallised if its cations' strongest Bragg peak is over half a perfect crystal's. Glassy ones have 0.15 to 0.4 of it, and some lie between.", "The hybrid's gaps of these glasses can miss those of real films by about 2 eV either way. Silica's is 9.9 eV against a measured 8.9 (Afanas'ev and Stesmans, 2000)."], "quench_ps": 13.8, "partly_crystallised": false, "density_g_cm3": 4.55, "optical_permittivity_zz": 3.179, "gap_ev": {"r2scan": 4.512, "hse06": 5.646, "dielectric_dependent_pbe0": 6.978, "dielectric_dependent_pbe0_with_vibrations": 6.435}, "cations": {"La": {"anions_around": 7.167, "median_bond_angstrom": 2.53}, "Si": {"anions_around": 4.0, "median_bond_angstrom": 1.628}}, "largest_force_left_ev_angstrom": 0.042, "structure_from_learned_potential": {"lattice_angstrom": [[11.354, 0.0, 0.0], [0.0, 11.354, 0.0], [0.0, 0.0, 11.354]], "sites_fractional": [["La", 0.0711, 0.3019, 0.4969], ["La", 0.2618, 0.7314, 0.3368], ["La", 0.7741, 0.0438, 0.1319], ["Si", 0.2145, 0.453, 0.6821], ["Si", 0.2787, 0.3512, 0.0444], ["O", 0.7048, 0.9385, 0.6596], ["O", 0.3941, 0.8937, 0.3452], ["La", 0.5882, 0.5313, 0.3333], ["O", 0.5206, 0.4125, 0.5093], ["O", 0.9699, 0.1498, 0.38], ["O", 0.3563, 0.0733, 0.1936], ["O", 0.1653, 0.4294, 0.9954], ["O", 0.8691, 0.1181, 0.9616], ["La", 0.1433, 0.0889, 0.217], ["O", 0.2544, 0.3432, 0.6063], ["O", 0.2398, 0.1521, 0.7631], ["O", 0.6358, 0.3842, 0.1569], ["O", 0.1051, 0.8464, 0.005], ["Si", 0.049, 0.8367, 0.1374], ["O", 0.1237, 0.6406, 0.8765], ["Si", 0.7502, 0.8042, 0.3104], ["O", 0.2327, 0.294, 0.1651], ["La", 0.022, 0.5265, 0.2151], ["O", 0.766, 0.8878, 0.8826], ["Si", 0.1982, 0.04, 0.6804], ["O", 0.3111, 0.7709, 0.7486], ["Si", 0.3647, 0.5798, 0.1044], ["Si", 0.3425, 0.8393, 0.6248], ["O", 0.7836, 0.3163, 0.835], ["O", 0.4756, 0.7995, 0.5993], ["O", 0.918, 0.8692, 0.7137], ["O", 0.991, 0.7111, 0.1532], ["O", 0.1087, 0.085, 0.5815], ["O", 0.5257, 0.1338, 0.4458], ["O", 0.5699, 0.9989, 0.2387], ["Si", 0.1703, 0.5105, 0.8742], ["Si", 0.9609, 0.7189, 0.4373], ["O", 0.7729, 0.9247, 0.3886], ["O", 0.3616, 0.0284, 0.9148], ["O", 0.6121, 0.1443, 0.0151], ["Si", 0.8231, 0.3416, 0.7009], ["O", 0.8577, 0.4383, 0.0717], ["O", 0.4586, 0.6177, 0.2055], ["O", 0.1443, 0.9391, 0.7647], ["La", 0.4906, 0.6572, 0.7778], ["La", 0.298, 0.8328, 0.9534], ["Si", 0.2679, 0.1336, 0.9044], ["O", 0.1451, 0.1221, 0.9775], ["La", 0.5424, 0.2086, 0.2485], ["O", 0.0023, 0.8456, 0.4826], ["O", 0.9132, 0.6537, 0.5615], ["La", 0.0968, 0.7363, 0.6818], ["O", 0.1043, 0.4203, 0.7794], ["O", 0.9257, 0.2593, 0.6506], ["O", 0.2422, 0.7953, 0.5358], ["O", 0.398, 0.6464, 0.9823], ["O", 0.7479, 0.7069, 0.7197], ["Si", 0.7787, 0.8505, 0.7453], ["Si", 0.8982, 0.2426, 0.2902], ["Si", 0.8024, 0.6029, 0.6349], ["O", 0.4074, 0.3605, 0.3079], ["O", 0.2982, 0.4988, 0.7974], ["O", 0.2359, 0.6078, 0.1554], ["O", 0.6523, 0.5331, 0.9796], ["O", 0.2273, 0.2152, 0.3758], ["La", 0.571, 0.9354, 0.4627], ["Si", 0.6171, 0.4383, 0.607], ["La", 0.9801, 0.9681, 0.9018], ["O", 0.524, 0.1956, 0.7634], ["O", 0.8531, 0.4867, 0.6995], ["O", 0.3296, 0.9866, 0.6328], ["O", 0.9695, 0.958, 0.137], ["O", 0.97, 0.2239, 0.1657], ["O", 0.33, 0.2589, 0.9493], ["O", 0.7218, 0.5899, 0.1906], ["O", 0.7499, 0.8379, 0.172], ["O", 0.1708, 0.5601, 0.6049], ["O", 0.427, 0.8564, 0.1178], ["La", 0.9535, 0.2901, 0.9616], ["La", 0.9065, 0.0131, 0.5326], ["La", 0.4281, 0.2262, 0.5875], ["Si", 0.7232, 0.4831, 0.0957], ["O", 0.1764, 0.4342, 0.342], ["O", 0.6899, 0.5573, 0.5553], ["O", 0.7635, 0.1968, 0.2763], ["O", 0.9235, 0.3722, 0.3452], ["O", 0.3864, 0.4397, 0.0667], ["O", 0.7103, 0.33, 0.6112], ["La", 0.6019, 0.7352, 0.0711], ["La", 0.5736, 0.0196, 0.8551], ["O", 0.1562, 0.8701, 0.2297], ["La", 0.5821, 0.3268, 0.9128], ["O", 0.8498, 0.709, 0.3509], ["Si", 0.2692, 0.3339, 0.3066], ["Si", 0.4327, 0.9556, 0.2204], ["O", 0.5659, 0.4649, 0.7358], ["O", 0.6237, 0.7489, 0.3501], ["O", 0.5298, 0.8157, 0.8854], ["O", 0.0683, 0.6469, 0.3826]]}, "structure_after_r2scan": {"lattice_angstrom": [[11.339, -0.124, 0.318], [-0.124, 11.433, 0.123], [0.318, 0.123, 11.312]], "sites_fractional": [["La", 0.0719, 0.3094, 0.4965], ["La", 0.2635, 0.7231, 0.333], ["La", 0.7866, 0.0402, 0.1582], ["Si", 0.1994, 0.4439, 0.6897], ["Si", 0.2774, 0.354, 0.0375], ["O", 0.7113, 0.9407, 0.666], ["O", 0.4022, 0.8778, 0.3315], ["La", 0.5877, 0.5341, 0.3286], ["O", 0.53, 0.4055, 0.5072], ["O", 0.9674, 0.1517, 0.3863], ["O", 0.3629, 0.0677, 0.1969], ["O", 0.1608, 0.4322, 0.0088], ["O", 0.8604, 0.1019, 0.9671], ["La", 0.151, 0.088, 0.2214], ["O", 0.2558, 0.3444, 0.6118], ["O", 0.2427, 0.1456, 0.7546], ["O", 0.6438, 0.3903, 0.1618], ["O", 0.1128, 0.8461, 0.9978], ["Si", 0.0628, 0.837, 0.1364], ["O", 0.0886, 0.625, 0.8805], ["Si", 0.7499, 0.7983, 0.3112], ["O", 0.2433, 0.2889, 0.1616], ["La", 0.0257, 0.5278, 0.2079], ["O", 0.7558, 0.868, 0.8939], ["Si", 0.1904, 0.0392, 0.673], ["O", 0.2984, 0.7737, 0.7517], ["Si", 0.3771, 0.583, 0.0936], ["Si", 0.3296, 0.8366, 0.6215], ["O", 0.7832, 0.3153, 0.8445], ["O", 0.4629, 0.798, 0.5879], ["O", 0.913, 0.858, 0.7204], ["O", 0.9995, 0.7136, 0.1577], ["O", 0.1038, 0.0917, 0.5797], ["O", 0.5178, 0.1313, 0.4567], ["O", 0.5782, 0.0068, 0.2469], ["Si", 0.1521, 0.5053, 0.8815], ["Si", 0.9607, 0.7215, 0.4333], ["O", 0.773, 0.9226, 0.3817], ["O", 0.3515, 0.0339, 0.9201], ["O", 0.6007, 0.1654, 0.0328], ["Si", 0.8224, 0.3504, 0.7089], ["O", 0.8716, 0.4383, 0.0736], ["O", 0.4637, 0.6169, 0.1969], ["O", 0.1284, 0.9387, 0.7569], ["La", 0.4878, 0.6667, 0.7584], ["La", 0.3137, 0.8328, 0.9612], ["Si", 0.2601, 0.1364, 0.8984], ["O", 0.1332, 0.1264, 0.9716], ["La", 0.546, 0.2139, 0.2526], ["O", 0.0032, 0.8501, 0.468], ["O", 0.9081, 0.663, 0.5636], ["La", 0.0863, 0.724, 0.6899], ["O", 0.0976, 0.3987, 0.8007], ["O", 0.9292, 0.2765, 0.6549], ["O", 0.2347, 0.781, 0.5371], ["O", 0.4253, 0.6493, 0.9718], ["O", 0.7321, 0.706, 0.7224], ["Si", 0.7708, 0.8458, 0.7517], ["Si", 0.8999, 0.2429, 0.2965], ["Si", 0.7955, 0.6064, 0.6384], ["O", 0.412, 0.3673, 0.3011], ["O", 0.2785, 0.5088, 0.7947], ["O", 0.247, 0.6245, 0.1347], ["O", 0.6737, 0.5308, 0.9754], ["O", 0.2251, 0.2219, 0.3731], ["La", 0.5673, 0.938, 0.4592], ["Si", 0.6164, 0.4379, 0.6083], ["La", 0.9748, 0.9545, 0.9072], ["O", 0.5272, 0.1918, 0.7766], ["O", 0.8455, 0.4959, 0.7086], ["O", 0.3178, 0.9819, 0.6184], ["O", 0.9825, 0.9547, 0.1476], ["O", 0.9679, 0.2153, 0.168], ["O", 0.3189, 0.2663, 0.9345], ["O", 0.7322, 0.5958, 0.1822], ["O", 0.7497, 0.8353, 0.1715], ["O", 0.1341, 0.5368, 0.6124], ["O", 0.4675, 0.877, 0.0962], ["La", 0.9513, 0.2777, 0.9629], ["La", 0.9065, 0.0058, 0.5348], ["La", 0.4306, 0.225, 0.6051], ["Si", 0.7373, 0.4854, 0.0943], ["O", 0.1857, 0.4431, 0.3275], ["O", 0.6895, 0.5592, 0.5577], ["O", 0.7631, 0.1996, 0.2904], ["O", 0.93, 0.3725, 0.3431], ["O", 0.3873, 0.4429, 0.0534], ["O", 0.7113, 0.3353, 0.6228], ["La", 0.6279, 0.7341, 0.0416], ["La", 0.5749, 0.0306, 0.8821], ["O", 0.1768, 0.868, 0.2151], ["La", 0.5799, 0.3371, 0.9205], ["O", 0.8506, 0.7088, 0.3512], ["Si", 0.2739, 0.3383, 0.2995], ["Si", 0.4468, 0.9559, 0.2138], ["O", 0.5511, 0.4647, 0.7345], ["O", 0.6242, 0.742, 0.3607], ["O", 0.5238, 0.827, 0.8589], ["O", 0.0671, 0.6452, 0.3819]]}, "run_times": ["r²SCAN and HSE06 on the channel in our DFT code, 2 runs (3 to 12 atoms): 24 to 45 s each on 16 vCPUs (AMD EPYC, Intel Xeon).", "melt, quench and vibrations of the glass with PET-MAD, 6 runs (99 atoms): 2,179 to 2,580 s each on 4 vCPUs (AMD EPYC).", "r²SCAN relaxation of the glass in our DFT code, 6 runs (99 atoms): 121 to 336 s each on 16 vCPUs (AMD EPYC, Intel Xeon).", "levels of the glass in our DFT code, once with HSE06 and twice with dielectric-dependent PBE0, 6 runs (99 atoms): 197 to 767 s each on 16 vCPUs (AMD EPYC, Intel Xeon).", "melt and quench of the film with PET-MAD, 16 runs (133 atoms): 1,903 to 3,085 s each on 4 vCPUs (AMD EPYC).", "relaxation of the sheet on the film with PET-MAD and D3, 16 runs (169 atoms): 377 to 664 s each on 4 vCPUs (AMD EPYC).", "r²SCAN+rVV10 relaxation of the stack in our DFT code, 16 runs (169 atoms): 89 to 166 s each on 16 vCPUs (AMD EPYC, Intel Xeon)."]}